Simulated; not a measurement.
{"formula": "Y2Al3Si4", "space_group": "Cmce", "property": "optical response and colour of a metal", "method": {"name": "r²SCAN", "program": "dft", "known_error": "In our tests on 21 metals, its reflectance near 633 nm missed the measured one by 4 percentage points in the median, but by 19 to 28 in copper, TiN and AuAl₂, and in an earlier test by 38 in VN."}, "notes": ["The spectrum is that of independent particles, without local fields or spin–orbit coupling. The free electrons' damping isn't calculated, but taken as 0.1 eV. The transitions between bands are smeared by 0.1 eV, and their lifetimes, which would smooth peaks and dips, are left out.", "A reflectance is a flat surface's at normal incidence, and the colour is that of its mirror reflection in daylight. They and ε are means over polarisations. The film is free-standing and has that mean ε, and the sunlight is AM1.5G. The sphere is far smaller than the wavelength, and a value for a range is a mean over photon energy. The dip is the lowest clear local minimum from 390 to 750 nm, and its place is only rough.", "The lowest plasmon is taken as the first energy at which ε₁ rises through zero with an ε₂ under 2, or under 5 if that zero is sharp. The strongest peak of energy loss can lie far higher. Over 8 eV ε₁ often grazes zero, so the plasmon can be many eV wide, and another zero could have counted. Its energy hasn't been tested against measurement."], "structure": {"cell": {"a": 5.8, "b": 14.637, "c": 7.712}, "sites": [["Y", "8f", 0, 0.1136, 0.4175], ["Al", "4a", 0, 0, 0], ["Al", "8e", 0.25, 0.2836, 0.25], ["Si", "8e", 0.25, 0.4531, 0.25], ["Si", "8f", 0, 0.1863, 0.0508]], "relaxed_in": "r²SCAN", "starting_structure": "a calculated one from the Alexandria database"}, "values": {"unscreened_plasma_energy_of_free_electrons_eV": 3.59, "least_unscreened_plasma_energy_over_polarisations_eV": 2.08, "polarisation_of_plasmon_and_onset": "along a", "lowest_plasmon_eV": 15.9, "interband_onset_eV": null, "reflectance_percent": {"450 nm": 62, "550 nm": 64, "633 nm": 64, "650 nm": 64}, "permittivity_at_633_nm": {"ε1": 0.3, "ε2": 38}, "dip_in_reflectance": {"wavelength_nm": 440, "reflectance_percent": 61}, "interband_ε2": {"0.5 eV": 61, "0.75 eV": 54, "1 eV": 48, "1.25 eV": 42, "1.5 eV": 40, "2 eV": 38, "3 eV": 24, "5 eV": 8.0}, "colour_CIELAB": {"L*": 84, "a*": 0, "b*": 2, "C*": 2}, "sunlight_absorbed_by_an_opaque_piece_percent": 36, "daylight_through_a_10_nm_film_percent": 12, "width_of_hyperbolic_range_eV": 0.0, "absorption_of_a_small_sphere_in_water_um2_per_um3": {"400 to 700 nm": 9.2, "700 to 1350 nm": 3.1}, "mean_interband_ε2_from_800_to_2500_nm": 48}, "ground_state": {"method": "r²SCAN", "program": "dft", "energy_above_hull_meV_per_atom": 74, "magnetic_order": "none"}, "notes_on_the_results": {"notes": ["The free electrons' plasma energy is 3.59 eV (4.8 along a, 2.1 along b and 3.4 along c). The plasmon is given for light polarised along a, where the crystal conducts best. With the transitions between bands, the lowest plasmon lies at 15.90 eV, where that polarisation's ε₁ rises through zero and ε₂, with the free electrons' part, is 0.09.", "For light polarised along a, the ε₂ of the transitions between bands is already over 1 at 0.3 eV, the lowest energy that is looked at, so no onset is given. A clear window, in which it stays under 1 just above the plasmon, is looked for only where the plasmon lies under 5 eV.", "At 633 nm, by axis, ε is −4.9 + 31i along a, 9.6 + 44i along b and −3.7 + 41i along c. Depending on the polarisation, it reflects 63% along a, 63% along b and 66% along c, a contrast of 3 points.", "The absorption of a small sphere of it in water has no strong, clear peak between 0.5 and 5 eV, but rises to 51 μm² per μm³ by 5 eV. The sphere's plasmon needs ε₁ near −3.5 and a small ε₂.", "From 0.45 eV to 2.14 eV, ε₁ is negative for one polarisation and positive for another. But to count as hyperbolic it has to be larger in size than ε₂ in both, and no such range is 0.05 eV wide. Within that stretch it comes nearest at 0.58 eV, where ε is −44 + 90i along a, 18 + 37i along b and 16 + 56i along c."]}, "run_times": {"this_property": ["r²SCAN single point with independent-particle optics (18 atoms, 192 k-points, 96-point k-mesh for the optics, 166 bands, k·p interpolation between the k-points): 52 s on 16 vCPUs (AMD EPYC)."]}}